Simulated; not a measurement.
{"step": "MoF6* → MoF5* + F*", "covered_by": "NH*, 6 in the cell, or 5.3 a nm²", "face": "Mo(110)", "about": "Part of a network of reactions for the thermal atomic layer deposition of Mo on itself. The slab was cut from the crystal at rev-vdW-DF2's lattice (a = 3.149 Å), and is 6.7 Å thick, with its lowest 50% of atoms held. In rev-vdW-DF2's tests of this slab with Cl, CO and an adatom, a finer k-mesh than the energies' moved an energy of adsorption by up to 0.03 eV (1.5%), a wider cell (where the site was the same) by 0.02 eV (0.8%), and more held layers by 0.02 eV (0.9%), where the percentages are of those energies' mean size. ", "method": "Plane-wave PAW DFT in our DFT code. rev-vdW-DF2 made the structures and vibrations, from starts that learned potentials proposed, and r²SCAN+rVV10, optB88-vdW and RPBE are single points on those structures. optB88-vdW is close kin to rev-vdW-DF2, so their agreement shows little. RPBE has no dispersion, so it binds large fragments too weakly, to the slab and to each other. A star marks what is adsorbed. Energies are electronic, with no zero-point energy unless they say so. PET-MAD ran with D3 dispersion. The slab is Mo64, with its lowest 32 atoms held, in a cell of 1.12 nm² by 25 Å, with a dipole correction. Its k-mesh is 2×2 shifted for structures and 3×3 for energies, which are extrapolated from a Gaussian smearing of 0.2 eV. Each energy had a search for lower electronic states. rev-vdW-DF2's also tested for a magnet, and the other methods have spin only where it found one. In a bond or a structure the slab's atoms are marked (s) and the layer's (l), and z is from the slab's highest atom under the layer alone. Atoms count as bonded within 1.22 times the sum of their covalent radii plus 0.1 Å, and hollows of different stacking aren't told apart. Wavenumbers are with the slab held still, so by the reduced mass the stretch of a bond to one of its atoms is too low, by up to about half where that atom is much the lighter. The layer is held still too, so the stretch of a heavy atom's bond to one of its light atoms can be several times too low. The layer's copies are spectators, and whatever the equation names is added to them. Every structure has that same count, which stay whole on the slab but are arranged anew, and its energy is taken against the layer alone, as its own search arranged it, which needn't be the lowest way. What is added can squeeze the spectators into the rest of a small cell, which can cost more than on a wide face at this coverage. Only a metal atom that is added, bare or in a complex, may bond to spectators, and not if one of its ligands is their like. Any other bond to one counts as another species, and so as another step. Whether such a layer would form, or last at a process's temperature, isn't tested here. Each reactant and product is at its lowest found, in a cell of its own with the whole layer. But MoF6* was sought by landing the free molecule, so a lower form may lie behind a barrier. A path may pass through such a form, and the values still count from the given one.", "the_layer_alone_in_rev-vdW-DF2": {"copies_by_their_bonds": {"N to 3 Mo": 4, "N to 4 Mo": 2}}, "search": "The learned potential PET-MAD began 18 scans and 40 guesses with the bonds half made, tried tops in 80 further arrangements of the spectators, and refined the lowest. DFT tried 3 of its lowest paths, and a lower one may exist. Moves between sites, of the spectators too, are taken to be faster than the step.", "known_errors": ["Against 15 barriers of small molecules on Ru, Rh, Ir and NiAl, derived from measurements (three are those of functionals that match molecular beams, one of them RPBE), the mean absolute error was 0.41 eV (46% of the mean size) in rev-vdW-DF2, 0.50 (55%) in r²SCAN+rVV10, 0.35 (39%) in optB88-vdW and 0.16 (18%) in RPBE. On average rev-vdW-DF2 put the 7 from the gas 0.56 eV (77%) too low, the 5 splittings on the surface 0.29 eV (31%) too low and the 3 recombinations 0.28 eV (22%) too high. In rev-vdW-DF2, 29 differences between them of over 0.2 eV (0.87 on average) were 58% off, and 86% had the right sign. So rev-vdW-DF2 missed our pass mark (0.2 eV and 25%, with differences under 50% off and 85% right in sign). RPBE met it. Trends between faces are barely tested. No measured case had a halogen, a precursor or a large ligand, or was on Mo or a silicide.", "In all 26 whole reactions that were checked against tabulated enthalpies (of metal halides, carbonyls and RuO₄), all four methods put the way from the gaseous precursor to the film too far uphill, by a mean 1.6 to 1.9 eV a molecule (47% to 57% of the mean size). Their spread doesn't show this error, and how it's shared among the steps is unknown.", "That check is of clean faces. Among spectators only two values were checked, water's binding among O on Ru and CO's barrier to burning among O on Rh (with 0.44 of a layer, against the measured 0.5), and the mean absolute error was 0.18 eV (20% of the mean size) in rev-vdW-DF2, 0.33 (37%) in r²SCAN+rVV10, 0.18 (21%) in optB88-vdW and 0.27 (30%) in RPBE. These are too few for a pass.", "A lower arrangement may exist. A fragment that is no step's reactant has seldom had such a start.", "Of 161 random states and tops on covered faces, a search twice as long from another seed found one lower by over 0.1 eV for 29 (18%), by 1.12 eV at most, and only a higher one for 25. It found one for 1 of the 2 that had none.", "In 14 random cases with no spin in the narrower cells, VASP's r²SCAN+rVV10 gave the saddles' heights over their two ends within 0.008 eV of this program's on average (1.0% of their mean size), and 0.04 eV at worst."], "outcome": "The top is a saddle that was converged on DFT's forces, with a negative curvature along its mode. DFT relaxations from its two sides gave the structures before and after it. Those could stop at 0.05 eV/Å, so either may be a shelf and no true minimum. It's the highest point of a path of several stages, not all of which DFT followed. The saddle's mode hardly changes the reacting Mo–F distance, so it's mainly another motion, such as a turn, a slide or an approach to the slab.", "top_above_the_reactants_eV": {"covered": {"rev-vdW-DF2": 0.03, "r²SCAN+rVV10": 0.0, "optB88-vdW": 0.05, "RPBE": 0.15, "range": "0.15 eV, of values near zero (0.05 eV without RPBE)"}, "clean": {"r²SCAN+rVV10": 0.56, "optB88-vdW": 0.61, "RPBE": 0.3}}, "top_above_the_free_molecule_eV": {"covered": {"rev-vdW-DF2": -2.53, "r²SCAN+rVV10": -3.33, "optB88-vdW": -2.74, "RPBE": -1.45, "range": "1.88 eV, 75% of their mean size (0.80 eV without RPBE)", "signs": "agree"}, "clean": {"r²SCAN+rVV10": -2.82, "optB88-vdW": -2.2, "RPBE": -1.16}}, "rise_of_the_top_from_the_clean_face_eV": {"r²SCAN+rVV10": -0.52, "optB88-vdW": -0.54, "RPBE": -0.29, "signs": "agree"}, "rates": {"about": "By transition-state theory, at kT/h over the highest in free energy of the top and the two sides, with no tunnelling, diffusion or count of equivalent paths. Where two fragments meet, a constant is per site, and is to be multiplied by both coverages. The adsorbate's atoms vibrate harmonically on a rigid slab, with imaginary modes and those under 50 cm⁻¹ raised to that, which understates the entropy of what is loosely bound. They leave out the layer's own vibrations and the entropy of its arrangements. The products apart have no energy here, so no rise to them is counted.", "°C": [200, 300, 400], "forward": {"rev-vdW-DF2_zero_point_change_to_the_top_eV": 0.0, "rev-vdW-DF2_prefactor_over_the_top_at_300_°C_per_s": "1.5e+12", "log10_rate_constant_per_s": {"rev-vdW-DF2": [11.8, 11.9, 11.9], "r²SCAN+rVV10": [12.1, 12.2, 12.2], "optB88-vdW": [11.6, 11.7, 11.8], "RPBE": [10.6, 10.8, 11.0], "range": [1.5, 1.4, 1.2], "range_without_RPBE": [0.5, 0.5, 0.4]}}, "from_the_gas": {"about": "Of an ideal gas that is trapped at every collision, and then either leaves or takes this step, on 15 sites a nm². It assumes a free way to where the path begins, which may be a ready hole in the layer, so the real chance may be orders of magnitude lower.", "collisions_per_site_and_s_at_10_Pa": [5600.0, 5100.0, 4700.0], "log10_chance_per_collision_if_the_way_in_is_free": {"rev-vdW-DF2": [0.0, 0.0, 0.0], "r²SCAN+rVV10": [0.0, 0.0, 0.0], "optB88-vdW": [0.0, 0.0, 0.0], "RPBE": [0.0, 0.0, 0.0], "range": [0.0, 0.0, 0.0], "range_without_RPBE": [0.0, 0.0, 0.0]}}}, "in_rev-vdW-DF2": {"apart": {"MoF6*": "F to 1 Mo (×3)"}, "along_the_path": {"before": {"eV_against_the_top_on_the_structures_mesh": -0.04, "parting_Mo1–F2_Å": 2.01, "bonded": "F to 1 Mo (×3)"}, "top": {"eV_against_the_top_on_the_structures_mesh": 0.0, "parting_Mo1–F2_Å": 2.02, "bonded": "F to 1 Mo (×3)"}, "after": {"eV_against_the_top_on_the_structures_mesh": -0.52, "parting_Mo1–F2_Å": 2.71, "bonded": "Mo to 3 Mo; F to 3 Mo; F to 1 Mo; F to 2 Mo"}}, "at_the_top": {"bonds_to_the_slab_Å": {"F2–Mo(s)": [2.19], "F4–Mo(s)": [2.08], "F6–Mo(s)": [2.1]}, "own_bonds_Å": {"Mo1–F2": 2.02, "Mo1–F3": 1.88, "Mo1–F4": 2.09, "Mo1–F5": 1.88, "Mo1–F6": 2.09, "Mo1–F7": 1.88}, "bader_charge_e": -1.47, "bader_charges_e": {"Mo1": 2.46, "F2": -0.71, "F3": -0.62, "F4": -0.72, "F5": -0.59, "F6": -0.71, "F7": -0.59}, "work_function_eV": {"the_layer_alone": 3.47, "with_it": 5.04}, "moment_of_the_cell_μB": 1.48, "wavenumbers_cm-1": "79i 37 45 66 81 111 122 136 176 186 206 233 275 318 355 394 399 406 576 593 649", "to_the_nearest_spectators_Å": ["F3–H(l) 2.34", "F6–N(l) 3.27", "F4–N(l) 3.33"], "structure_Å": "Mo1 0.00 0.00 3.11; F2 1.39 -0.98 2.03; F3 -1.48 1.11 3.48; F4 -1.36 -1.18 2.04; F5 1.32 0.63 4.30; F6 0.71 1.65 2.06; F7 -0.22 -1.45 4.29; Mo(s) 1.21 -0.86 -0.15; Mo(s) -1.59 -0.84 0.00; Mo(s) 0.27 1.74 0.00; H(l) -1.65 3.01 2.14; N(l) 3.29 3.46 1.21; N(l) -2.23 -4.28 1.22"}}, "notes": ["On the clean face, the saddle's mode hardly changes the reacting Mo–F distance, so it's mainly another motion, such as a turn, a slide or an approach to the slab."], "doubts": ["The barrier to getting through the layer from the gas has no estimate here, and may be what limits this step."], "run_times": ["a search for a fragment's layers with the learned potential PET-MAD (100 atoms): 1,037 s on 16 vCPUs (AMD EPYC).", "anneals by molecular dynamics, and relaxations with a learned potential, and not DFT (76 atoms): 99 s on one shared H100.", "relaxations with a learned potential, and not DFT (76 atoms): 1 s on one shared H100.", "rev-vdW-DF2 relaxation of a slab in our DFT code, 5 runs (76 atoms): 44 to 84 s each on 16 vCPUs (AMD EPYC).", "rev-vdW-DF2 single point on a slab in our DFT code, with a search for lower electronic states, 4 runs (76 to 83 atoms): 35 to 597 s each on 16 vCPUs (AMD EPYC, Intel Xeon).", "a search for a fragment's poses with the learned potential PET-MAD (71 atoms): 204 s on 16 vCPUs (AMD EPYC).", "a search for a step's saddles with the learned potential PET-MAD, 2 runs (71 to 83 atoms): 1,930 to 2,341 s each on 16 vCPUs (AMD EPYC).", "a search for a fragment's poses among spectators with the learned potential PET-MAD (83 atoms): 210 s on 16 vCPUs (AMD EPYC).", "rev-vdW-DF2 search for a saddle and its ends in our DFT code, with the learned potential PET-MAD choosing the steps (83 atoms): 8,258 s on 16 vCPUs (AMD EPYC).", "r²SCAN+rVV10 single point on a slab in our DFT code, with a search for lower electronic states, 2 runs (76 to 83 atoms): 191 to 667 s each on 16 vCPUs (AMD EPYC).", "optB88-vdW single point on a slab in our DFT code, with a search for lower electronic states, 2 runs (76 to 83 atoms): 54 to 449 s each on 16 vCPUs (AMD EPYC).", "RPBE single point on a slab in our DFT code, with a search for lower electronic states, 2 runs (76 to 83 atoms): 33 to 381 s each on 16 vCPUs (AMD EPYC).", "rev-vdW-DF2 force constants of an adsorbate by finite differences in our DFT code, 2 runs (83 atoms): 668 to 803 s each on 16 vCPUs (AMD EPYC)."]}